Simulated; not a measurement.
{"formula": "LuTi2Ga4", "space_group": "I4/mmm", "property": "magnetic ordering temperature, exchange couplings and magnons", "method": {"name": "r²SCAN linear response, with a classical Monte Carlo", "program": "The DFT code and UppASD 6.0.2"}, "notes": ["The spins are turned slightly, with all the electrons free to relax, and the energy is mapped on E = −Σ J e·e over pairs of unit vectors, so a positive J favours parallel spins.", "The Curie–Weiss temperature is much rougher than an ordering temperature, and can have the wrong sign where couplings compete.", "A coupling's neighbours are the number of such pairs that an atom of its first site has, on average.", "The remaining notes are on the crystal's structure and ground state.", "r²SCAN can give a metal moments that are too large, or that the real one lacks, and can choose the wrong order."], "caution": "Some of these results are doubtful; see the notes after them.", "values": {"neel_temperature_K": 117, "mean_field_temperature_K": 306, "curie_weiss_temperature_K": 276, "model_keeps_the_order": true, "magnon_bandwidth_meV": 340, "fastest_magnon_speed_km_per_s": null, "slowest_magnon_speed_km_per_s": null, "mean_spins_with_what_they_induce_μB": {"Ti": 0.84}, "chief_couplings": [{"pair": "Ti–Ti", "distance_Å": 2.76, "neighbours": 2, "spins": "parallel", "J_meV": 36.0}, {"pair": "Ti–Ti", "distance_Å": 4.68, "neighbours": 4, "spins": "opposed", "J_meV": 2.9}, {"pair": "Ti–Ti", "distance_Å": 5.43, "neighbours": 8, "spins": "opposed", "J_meV": -2.1}, {"pair": "Ti–Ti", "distance_Å": 5.52, "neighbours": 2, "spins": "parallel", "J_meV": 2.1}, {"pair": "Ti–Ti", "distance_Å": 7.17, "neighbours": 4, "spins": "parallel", "J_meV": -1.3}, {"pair": "Ti–Ti", "distance_Å": 7.17, "neighbours": 4, "spins": "parallel", "J_meV": 1.2}, {"pair": "Ti–Ti", "distance_Å": 8.28, "neighbours": 2, "spins": "parallel", "J_meV": -2.6}]}, "structure": {"cell": {"a": 6.615, "c": 5.518}, "sites": [["Lu", "2a", 0, 0, 0], ["Ti", "4d", 0, 0.5, 0.25], ["Ga", "8h", 0.3042, 0.3042, 0]], "relaxed_in": "r²SCAN", "starting_structure": "a calculated one from the Materials Project"}, "ground_state": {"method": "r²SCAN", "program": "dft", "energy_above_hull_meV_per_atom": 0, "magnetic_order": "antiferromagnetic"}, "notes_on_the_results": {"notes": ["In this calculation it is a metal.", "All of one atom's couplings add up to: Ti +79.0 meV. In such a sum each counts as positive where it favours this order. The model fades them out between 12 and 24 Å, and each sum is of the faded ones, though the chief couplings are given whole. In the model, parallel spins lie 3.8 meV per spin above this order, with the structure held.", "In the model this order is stable against every small turn, so no spiral, canting or other order lies lower.", "Moments this small change their size as they turn, which the model leaves out, so the temperatures may be wrong by a factor of two or more. Couplings that oppose this order cancel 32% of those that favour it. The Monte Carlo's figure is sensitive to errors in that share.", "The magnons are from linear spin-wave theory without anisotropy. The higher magnons would be broadened by the electrons' spin flips. The model holds these small moments at a fixed size, so its magnons may be far off.", "The response is on a k-mesh of 432 points, with a smearing of 0.1 eV.", "A metal's distant couplings converge slowly. In our test on 142 metals of up to 16 atoms, by the force theorem, a k-mesh 1.5 times as fine, with the couplings faded out by 36 Å, changed the mean-field temperature by a median 1%. It changed those stiffnesses and magnon speeds that we would give as values by a median 3%, and one in ten by over 14%, and it reversed the order's stability against small turns in 9 of the metals.", "With all its spins parallel, the crystal lies 12 meV per spin above this order in r²SCAN, which is far more than in the model. The long magnons' speed rests on that energy, so the model's, 8.4 to 18 km/s, isn't given as a value."]}, "run_times": {"this_property": ["r²SCAN single point (14 atoms, 72 k-points, spin-polarised, light settings): 16 s on 4 vCPUs (AMD EPYC).", "r²SCAN single point with exchange couplings (14 atoms, 432 k-points, spin-polarised): 9.4 min on 16 vCPUs (Intel Xeon).", "UppASD, classical Heisenberg Monte Carlo temperature scan with the model's ground state and spin waves (4 spins and 1,904 couplings per cell, supercells of some thousands of spins): 6.8 min on 2 vCPUs (AMD EPYC).", "Together these used 2.8 vCPU-hours."]}}